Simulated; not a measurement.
{"formula": "Na3Tm2InSe6", "space_group": "C2/m", "property": "doping limits", "method": {"name": "r²SCAN+rVV10 supercells of the charged native defects, at one k-point, corrected for their size, and set against HSE06's band edges", "program": "VASP 6.6.1, with our DFT code for the band edges and the permittivity, and pydefect 0.10.1 for the correction", "known_error": "Where two crystals' limits differed by 0.75 eV or more, the one with the lower value had reached the higher measured carrier density in 26 of 26 p-type pairs, mostly against three oxides, and 36 of 47 n-type ones, and in wide gaps the limits can be too hopeful by 0.7 eV or more."}, "notes": ["A limit is the Fermi level at which the first of these native defects costs nothing, and says nothing of whether a dopant dissolves or is shallow.", "The remaining notes are on the crystal's structure and ground state.", "Tm is calculated as trivalent, with its 4f electrons held in the core, so their moment and levels are left out. Its PAW file is pslibrary's, regenerated with an added f projector that was set by agreement with VASP.", "Tm's empty 4f level may really lie below the conduction band, and narrow the gap.", "The gap in r²SCAN+rVV10 is typically 20 to 30% too narrow, by our tests."], "values": {"host_band_gap_eV": 2.21, "p_type_limit_above_valence_band_eV": 0.27, "n_type_limit_below_conduction_band_eV": 0.35, "growth_for_these_limits": "the best for each doping"}, "structure": {"cell": {"a": 6.973, "b": 12.076, "c": 7.272, "beta": 108.61}, "sites": [["Na", "2a", 0, 0, 0], ["Na", "4g", 0, 0.3342, 0], ["Tm", "4h", 0, 0.1667, 0.5], ["In", "2d", 0, 0.5, 0.5], ["Se", "4i", 0.247, 0, 0.7281], ["Se", "8j", 0.2409, 0.3353, 0.7289]], "relaxed_in": "r²SCAN+rVV10", "starting_structure": "a calculated one from the Alexandria database"}, "ground_state": {"method": "r²SCAN+rVV10", "program": "our DFT code", "energy_above_hull_meV_per_atom": 19, "magnetic_order_without_4f_moments": "none"}, "notes_on_the_results": {"notes": ["The limits are from vacancies of Na, Tm, In and Se; interstitial Na, Tm, In and Se; the antisites Se on Na, Se on Tm, Se on In, Na on Se, Tm on Se, Tm on Na, In on Se, In on Na, Na on Tm, Na on In and In on Tm. Net charges are in brackets, with any spin. With its electrons paired, each is taken at its usual charges, or, if it has none, at growing charges of both signs, up to one that is too great for it, and beyond 4 only as far as its ions' full charges lead. Unpaired electrons are tried where one of those states has a level for them. A listed state needn't be the defect's stable one anywhere in the gap, and at a high charge may include carriers that the host traps beside it. The supercell has 48 atoms, and its images lie 10.8 Å apart. There, at one mean-value k-point, away from Γ, VASP relaxed 117 defect structures with PBEsol, and then, with r²SCAN+rVV10, each defect's best at each charge that it held. A relaxation stops, often at its first step in the second functional, once it is predicted to gain under 4 meV more in the first or 8 meV in the second, and that gain is counted. One that runs out of steps may have up to 50 meV left. The size correction (after Kumagai and Oba) uses a static permittivity of 9.2 to 16.6 by axis.", "Aligned by the mean electrostatic potential, HSE06's valence-band top lies 0.27 eV below r²SCAN+rVV10's, and its conduction-band bottom 0.18 eV above r²SCAN+rVV10's, whose gap is 1.76 eV with the supercell's settings. The 4f electrons of Tm are held in the core, so any band edge, level or trapping that they would bring is left out. The chemical potentials are bounded by the crystal's competing phases, calculated in our DFT code with r²SCAN+rVV10 at 0 K. Any lower form of its own formula is ignored. These energies put the crystal 19 meV per atom above its competing phases of other formulas, which is within the functional's error, so it is taken as level with them, which narrows the chemical potentials' range or fixes them.", "p-type limit: 0.27 eV, counted from the valence-band top into the gap. With the Fermi level there, Tm on Na (2+) costs nothing. By HSE06's edges that is too near the edge to tell whether p-type doping is hindered. This is with chemical potentials, counted from the elements at 0 K, of −1.91 eV for Na, −5.90 eV for Tm, −1.99 eV for In and −0.07 eV for Se, in equilibrium with solid NaInSe₂ from the Materials Project, solid NaTmSe₂ (structure by analogy), solid Na₂Se₃ (structure by analogy) and solid Na₅In₂Se₆ (structure by analogy). The limit depends on how stable solid NaTmSe₂, solid Na₂Se₃ and solid Na₅In₂Se₆ really are, for which only a predicted structure was used.", "In that growth, with the Fermi level at the valence-band top, the formation energies, in the order in which the donors would pin it, are −0.54 eV for Tm on Na (2+), −0.34 eV for In on Na (2+), −0.13 eV for Se on In (+), −0.11 eV for Se on Tm (+), 0.18 eV for Se on Na (3+), 0.49 eV for Se on Na (2+, spin 1/2), 0.55 eV for the Se vacancy (2+), 0.91 eV for interstitial In (3+), 1.64 eV for Na on Se (3+), 0.62 eV for interstitial Na (+), 3.88 eV for In on Se (5+), 3.11 eV for In on Se (4+, spin 1/2), 1.59 eV for interstitial In (2+, spin 1/2), 2.45 eV for interstitial Tm (3+), 2.50 eV for In on Se (3+), 4.65 eV for Tm on Se (5+), 1.20 eV for Se on Na (+), 5.01 eV for Tm on Se (4+, spin 1/2), 2.70 eV for Na on Se (2+, spin 1/2), 3.04 eV for interstitial Tm (2+, spin 1/2), 3.59 eV for In on Se (2+, spin 1/2), 5.39 eV for Tm on Se (3+), 2.00 eV for the Se vacancy (+, spin 1/2), 2.30 eV for interstitial In (+), 3.49 eV for Na on Se (+), 7.40 eV for Tm on Se (2+, spin 1/2), 4.53 eV for In on Se (+) and 8.79 eV for Tm on Se (+). Where a defect costs more at a greater charge, by these energies it never takes that charge with the Fermi level in the gap. Tm on Na (2+) has 6 Se at 2.81 to 2.89 Å, where Na had 6 Se at 2.97 to 3.01 Å.", "n-type limit: 0.35 eV, counted from the conduction-band bottom into the gap. With the Fermi level there, Na on In (2−) costs nothing. This is with chemical potentials, counted from the elements at 0 K, of −1.45 eV for Na, −3.92 eV for Tm, −0.02 eV for In and −1.29 eV for Se, in equilibrium with solid NaInSe₂ from the Materials Project, solid NaTmSe₂ (structure by analogy), solid InSe from the Materials Project and solid Na₂In₂Se₃ (structure by analogy).", "In that growth, with the Fermi level at the conduction-band bottom, the formation energies, in the order in which the acceptors would pin it, are −0.69 eV for Na on In (2−), −0.49 eV for Na on Tm (2−), 0.14 eV for the Na vacancy (−), 0.51 eV for the In vacancy (3−), 0.68 eV for the Tm vacancy (3−), 2.01 eV for the In vacancy (2−, spin 1/2), 2.15 eV for the Tm vacancy (2−, spin 1/2), 3.49 eV for Se on Na (3−), 1.22 eV for Na on In (−, spin 1/2), 3.53 eV for interstitial Se (2−), 2.50 eV for Se on Na (−) and 3.72 eV for Se on Tm (−). Where a defect costs more at a greater charge, by these energies it never takes that charge with the Fermi level in the gap. Na on In (2−) has 6 Se at 2.93 Å, where In had 6 Se at 2.78 Å.", "Se on Tm (3+), Se on Tm (2+), Se on In (3+) and Se on In (2+) are left out, since each doesn't hold that charge here, and takes electrons from the valence band or from distant atoms. The Se vacancy (2−), the Se vacancy (−), interstitial Se (−), Se on Na (2−), Se on Tm (3−), Se on Tm (2−), Na on Se (−), Tm on Se (−), In on Se (−), In on Tm (2−) and In on Tm (−) are left out, since each doesn't hold that charge here, and gives electrons to the conduction band or to distant atoms. Whether a defect holds a charge was tested only in PBEsol or r²SCAN, so a state that is left out might be held with the Fermi level between r²SCAN's band edge and HSE06's. The p-type limit lies beyond r²SCAN's own band edge, so such a state could pin the Fermi level sooner. A hole or an electron in a wide orbital that is made of a band's own states is taken to move with that band's edge from r²SCAN to HSE06. The formation energies above include that change, which is 0.36 eV for Tm on Se (+), 0.27 eV for the Tm vacancy (2−, spin 1/2), 0.27 eV for the In vacancy (2−, spin 1/2), 0.36 eV for Se on Na (3−) and 0.27 eV for Na on In (−, spin 1/2)."]}, "run_times": {"this_property": ["Our DFT code, r²SCAN single point, 2 runs (12 atoms): 21 s (32 k-points) and 47 s (135 k-points) on 4 vCPUs (Intel Xeon).", "Our DFT code, r²SCAN single point with band energies (12 atoms, 32 k-points, bands at 84 k-points): 12 s on 16 vCPUs (AMD EPYC).", "Our DFT code, r²SCAN single point with band energies, 3 runs (12 atoms): from 13 s (32 k-points, bands at 11 k-points) to 25 s (84 k-points, bands at 4 k-points) on 4 vCPUs (Intel Xeon), summing to 57 s.", "Our DFT code, HSE06 single point with band energies (12 atoms, 36 k-points, bands at 2 k-points): 97 s on 16 vCPUs (AMD EPYC).", "Our DFT code, r²SCAN DFPT Γ-point phonons, permittivity and Born charges with their ground state (12 atoms, 60 k-points, 320-point k-mesh for the field's response in a reduced basis): 15 min on 16 vCPUs (Intel Xeon).", "pydefect, finite-size charge corrections, 157 runs: 1 to 3 s each on 4 vCPUs, summing to 4.7 min.", "Its runs, timed or not, include those on the perfect crystal, and any on an element, but not those behind its hull of competing phases."]}}